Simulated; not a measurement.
{"formula": "MgHfCuAu", "space_group": "F-43m", "property": "orbital make-up of the electronic states", "method": {"name": "r²SCAN, with Löwdin's projections of the states", "program": "our DFT code", "known_error": "In our tests on 61 crystals, our DFT code and VASP agreed within 0.05 eV on a centre and 1 point on a share nine times in ten, but another choice of orbitals often changes a share by 10 to 60% of itself, and typically moves a centre by 0.1 eV, or by 0.3 for an early metal's d and 0.7 for a metal's p."}, "notes": ["Our DFT code projects the states on free atoms' orbitals, made orthogonal by Löwdin's method, and our own script averages over energy, so counts and shares are approximate.", "A shell's centre is the mean energy of the middle 80% of its filled states, over all its element's atoms, and its marks are the means around their 10% and 90% points. Its count includes its share of the bonds, so a formally empty shell has one too.", "Energies are from the Fermi level, and states are counted down to −12 eV, or −17 for Hf 5d. A shell may have gaps between its marks, so its centre is a mean and needn't be a level. Weight in a distant band can pull a mark far out, and the centre too.", "Densities of states are of both spins, and are converged to about 5%, except beside narrow peaks and in dips. Those at the Fermi level are averaged over about 0.1 eV, so beside a steep edge they take in its tail.", "The rest of the states lies in shells that aren't named, such as most elements' outer s, or in no orbital, as between the atoms. Most metals' empty p shells aren't projected on, so their neighbours' counts and shares take in part of that weight.", "These states are calculated without spin–orbit coupling, which would split Au 5d and Hf 5d."], "structure": {"cell": {"a": 6.49}, "sites": [["Mg", "4a", 0, 0, 0], ["Hf", "4b", 0.5, 0.5, 0.5], ["Cu", "4c", 0.25, 0.25, 0.25], ["Au", "4d", 0.75, 0.75, 0.75]], "relaxed_in": "r²SCAN", "starting_structure": "a calculated one from the Alexandria database"}, "values": {"filled_shells": {"Hf 5d": {"electrons_per_atom": 3.5, "centre_eV": -2.42, "lower_mark_eV": -5.9, "upper_mark_eV": -0.3}, "Cu 3d": {"electrons_per_atom": 9.7, "centre_eV": -3.12, "lower_mark_eV": -3.7, "upper_mark_eV": -2.5}, "Au 5d": {"electrons_per_atom": 9.5, "centre_eV": -5.58, "lower_mark_eV": -6.1, "upper_mark_eV": -4.4}}, "states_at_the_fermi_level_per_eV_per_atom": 0.43, "mean_states_per_eV_per_atom_in_ranges_from_the_fermi_level": {"−1.5 to 0 eV": 0.53, "−0.3 to 0 eV": 0.57, "0 to 0.3 eV": 0.31, "0 to 1.5 eV": 0.3}, "shares_at_the_fermi_level_percent": {"Hf 5d": 60, "Cu 3d": 8, "Au 5d": 5, "the rest": 27}, "states_at_the_fermi_level_per_eV_per_atom_of_its_element": {"Hf 5d": 1.03, "Cu 3d": 0.14, "Au 5d": 0.089}}, "ground_state": {"method": "r²SCAN", "program": "our DFT code", "energy_above_hull_meV_per_atom": 33, "magnetic_order": "none"}, "notes_on_the_results": {"notes": ["Within 1.5 eV of the Fermi level the density of states, per eV and atom and averaged over about 0.1 eV, is highest (0.60) at −0.15 eV. Within 1.5 eV of the Fermi level it is lowest (0.21) at +0.40 eV."]}, "run_times": {"this_property": ["Our DFT code, r²SCAN single point with density of states (4 atoms, 10×10×10 k-mesh, 18×18×18 k-mesh for the density of states): 24 s on 4 vCPUs (AMD EPYC)."]}}